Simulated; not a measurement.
{"formula": "Na4Ga3Si3O12Cl", "space_group": "P-43n", "property": "lattice thermal conductivity", "of": {"temperature_K": 600}, "method": {"name": "the phonons' Boltzmann equation with three-phonon, four-phonon and isotope scattering, and wave-like tunnelling between branches, on forces from r²SCAN", "program": "The DFT code, phono3py 4.13 and FourPhonon 1.3, with our own scripts for the force constants", "known_error": "In our test of r²SCAN near 300 K on 7 crystals with such strongly damped phonons, it was typically a factor of 1.4 from the measured value, and mostly too low."}, "notes": ["The crystal is taken as perfectly ordered, and any mixing of its elements on one kind of site, as in a solid solution, would usually lower the conductivity, and greatly if their masses differ widely.", "The conductivity is a mean over directions, for the perfect lattice as it is at 0 K, whether or not that survives to this temperature.", "The force constants were fitted to the forces in 32 randomly displaced supercells, with Born charges found by perturbation theory with r²SCAN.", "The strongest bonds set the cubic forces' share, which says little of a loosely held atom.", "The carriers' medians are weighted by the heat that each mode carries, and that of the free path needn't be the product of the other two. These medians follow whichever modes still carry the heat, so more scattering can raise them.", "Branches are counted from the lowest at each wavevector.", "The phonons' mesh has 125 wavevectors, and a listed mode's share of the heat is that of all its equivalent wavevectors together. The modes nearest Γ also stand for the longer waves that the mesh misses, so their shares, and those of the lowest frequencies, depend on the mesh. The four-phonon rates are sampled at random, so the lifetime and share of a mode that is scattered mostly that way can be far off.", "Tunnelling between branches is in the conductivity, and is left out of the shares of the heat and of the medians.", "Wavevectors q are in the reciprocal axes of the conventional cell.", "The remaining notes are on the crystal's structure and ground state.", "The gap in r²SCAN is typically 20 to 30% too narrow, by our tests."], "caution": "Some of these results are doubtful; see the notes after them.", "structure": {"cell": {"a": 8.942}, "sites": [["Na", "8e", 0.1731, 0.1731, 0.1731], ["Ga", "6c", 0.25, 0.5, 0], ["Si", "6d", 0.25, 0, 0.5], ["O", "24i", 0.0738, 0.3663, 0.6507], ["Cl", "2a", 0, 0, 0]], "relaxed_in": "r²SCAN", "starting_structure": "a calculated one from the Materials Project"}, "values": {"conductivity_W_per_m_K": 2.0, "isotopically_pure_conductivity_W_per_m_K": 2.0, "conductivity_in_100_nm_grains_W_per_m_K": 1.6, "frequency_below_which_heat_is_carried_in_100_nm_grains_cm-1": {"50%": 46, "90%": 104}, "percent_of_heat_by_the_lowest_three_branches_in_100_nm_grains": 78, "lattice_thermal_diffusivity_mm2_per_s": 0.84, "isochoric_heat_capacity_MJ_per_m3_K": 2.39, "heat_carriers": {"median_free_path_nm": 33, "median_speed_km_per_s": 2.7, "median_lifetime_ps": 9.6, "percent_of_heat_capacity_that_carries_half_the_heat": 0.38}, "frequency_below_which_heat_is_carried_cm-1": {"50%": 39, "90%": 77}, "percent_of_heat_by_frequency_cm-1": {"0 to 40": 44, "40 to 60": 39, "60 to 80": 7, "80 to 100": 2, "100 to 120": 2, "120 to 140": 2, "over 140": 4}, "percent_of_heat_by_branch": {"1": 37, "2": 30, "3": 17, "4": 3, "5": 3, "6": 0, "7 to 138": 10}, "modes_that_carry_the_most_heat": [{"branch": 1, "at": "q = (1/5, 0, 0)", "equivalent_wavevectors": 6, "frequency_cm-1": 23, "speed_km_per_s": 3.1, "lifetime_ps": 32, "percent_of_heat": 10.6}, {"branch": 2, "at": "q = (1/5, 0, 0)", "equivalent_wavevectors": 6, "frequency_cm-1": 23, "speed_km_per_s": 3.1, "lifetime_ps": 32, "percent_of_heat": 10.6}, {"branch": 1, "at": "q = (1/5, 1/5, 0)", "equivalent_wavevectors": 12, "frequency_cm-1": 27, "speed_km_per_s": 2.5, "lifetime_ps": 27, "percent_of_heat": 10.1}, {"branch": 3, "at": "q = (1/5, 0, 0)", "equivalent_wavevectors": 6, "frequency_cm-1": 41, "speed_km_per_s": 5.3, "lifetime_ps": 9.0, "percent_of_heat": 8.8}, {"branch": 2, "at": "q = (1/5, 1/5, 0)", "equivalent_wavevectors": 12, "frequency_cm-1": 34, "speed_km_per_s": 2.9, "lifetime_ps": 14, "percent_of_heat": 6.8}, {"branch": 3, "at": "q = (1/5, 1/5, 0)", "equivalent_wavevectors": 12, "frequency_cm-1": 60, "speed_km_per_s": 5.3, "lifetime_ps": 3.8, "percent_of_heat": 6.3}, {"branch": 1, "at": "q = (2/5, 1/5, 0)", "equivalent_wavevectors": 24, "frequency_cm-1": 45, "speed_km_per_s": 2.5, "lifetime_ps": 10, "percent_of_heat": 6.0}, {"branch": 2, "at": "q = (2/5, 1/5, 0)", "equivalent_wavevectors": 24, "frequency_cm-1": 50, "speed_km_per_s": 2.3, "lifetime_ps": 7.3, "percent_of_heat": 3.6}], "heat_capacity_weighted_anharmonic_linewidth_percent_of_frequency": 5.5, "cubic_forces_at_classical_thermal_displacements_percent_of_harmonic": 22, "four_phonon_percent_of_heat_carrying_phonons_scattering": 22, "tunnelling_percent_of_conductivity": 26}, "ground_state": {"method": "r²SCAN", "program": "dft", "energy_above_hull_meV_per_atom": 0, "magnetic_order": "none"}, "notes_on_the_results": {"notes": ["The conductivity would be 23% higher without four-phonon scattering, and unchanged in the relaxation-time approximation.", "Our own correction for the longest sound waves, which phono3py's mesh samples poorly, gives 17% of the conductivity.", "The grains' walls are taken to scatter every phonon. The conductivity in grains includes 0.53 W/(m K) of tunnelling, which was calculated again with the walls' scattering added to the modes' widths.", "Tunnelling isn't calculated again for the mean values without four-phonon scattering and with one isotope of each element, but is held at 0.53 W/(m K).", "By the fitted force constants, the lowest optical mode at Γ is 76 cm⁻¹, with 42% of its kinetic energy on Cl, 33% on Na, 13% on O and 12% on Ga; and the lowest mode of the waves that double the cell, at M, is 52 cm⁻¹, with 32% of its kinetic energy on O, 21% on Ga, 19% on Cl, 17% on Na and 11% on Si. A mode can be low because its atoms are heavy, so these shares needn't show which atom is held most loosely.", "At 600 K its phonons are strongly damped. Heat then also shifts their frequencies, which is left out, and can change the value by a third or more.", "A separate calculation of its harmonic spectrum, by frozen waves, found no imaginary mode at its own wavevectors."]}, "run_times": {"this_property": ["Drawing of randomly displaced supercells: 3 s on 4 vCPUs (AMD EPYC).", "r²SCAN single point, 36 runs: from 11 s (138 atoms, 1 k-point) to 61 s (230 atoms, 4 k-points) on 16 vCPUs (AMD EPYC), summing to 15 min.", "r²SCAN DFPT permittivity and Born charges with their ground state (46 atoms, 3×3×3 k-mesh, further k-points of its own for the field's response): 26 s on 16 vCPUs (AMD EPYC).", "phono3py and FourPhonon, phonon Boltzmann transport with three-phonon scattering and randomly sampled four-phonon processes, after a fit of force constants to given forces (46 atoms, 125 three-phonon q-points): 4.4 min on 16 vCPUs (AMD EPYC).", "Together these used 5.2 vCPU-hours."]}}